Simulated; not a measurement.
{"material": "amorphous SiO₂/largely crystalline HfO₂ with an oxide layer of 75% Sn and 25% Mg", "family": "dipole layers between amorphous silica and largely crystalline hafnia", "design": {"dopant": "Sn", "codopant": "Mg", "share": 25}, "added_cations_1e14_per_cm2": {"Mg": 1.81, "Sn": 5.44}, "method": "Learned potentials made this structure. NEP89 quenched the two films, and PET-MAD relaxed them, and then, with every mass set to 25 u, melted the middle of the stack at 5000 K, held it at 3200 K for 4.5 ps, cooled it to 1400 K in 9 ps and then to 100 K, and relaxed it. r²SCAN at 500 eV (PAW, Γ point, dipole correction) then relaxed it for up to 12 steps, towards 0.12 eV/Å. Atoms tagged 0 stayed where the potentials put them, and those tagged 2 moved as one body. The undoped stacks' and crystalline oxides' values were calculated beforehand in the DFT code, with the same PAW files. A threshold shift is the vacuum step of a blank, which is the same stack with a layer of HfO₂, less this stack's.", "check_against_measurements": "This method missed its check: for six elements, differences between mean shifts were 0.32 V off, where 0.25 was allowed and predicting no change gives 0.44. That supports a large change's direction, and not its size. The other quantities are unchecked. No measured shift was compared for Sn.", "limits": "There is no silicon channel, gate metal or fixed charge, and the layer was put at the interface by hand. The potentials have no explicit long-range electrostatics. PET-MAD's energies favour large dipoles more than r²SCAN's do, so it probably exaggerates differences between layers. The slab's free faces can set its gap. The melt's height is fixed by an assumed volume for each oxide, which the added thickness mostly repeats.", "note": "This is one small glass. Its step scatters from glass to glass by 0.6 to 1.2 V, depending on the layer, so only the mean of many is a prediction. A state's shares are as the DFT code divides it among the atoms, and another division would give other shares.", "zero_of_the_shifts": "The blank only adds HfO₂ to HfO₂, which should shift nothing, yet its vacuum step lies 0.26 ± 0.05 V from that of the stack with no layer, for an unknown cause. So the zero of these shifts is unsure by about that much, and those from the blank were mostly more negative than the measured ones. This layer's mean shift is negative from the blank and positive from the stack with no layer, so the calculation doesn't show which way it moves a threshold.", "threshold_shift_of_all_cells_V": {"mean": -0.098, "standard_error": 0.077, "cells": 116, "mean_from_the_stack_with_no_layer": 0.179}, "left_out_of_the_mean_because": "the gap was under 0.2 eV", "r2SCAN": {"vacuum_step_hafnia_less_silica_eV": -0.865, "slab_gap_eV": 0.008, "highest_filled_state_shares": {"O": 0.52, "Si": 0.02, "Hf": 0.01, "Sn": 0.45, "Mg": 0.0}, "lowest_empty_state_shares": {"O": 0.94, "Si": 0.0, "Hf": 0.04, "Sn": 0.03, "Mg": 0.0}, "threshold_shift_V": -0.552, "largest_force_left_eV_per_angstrom": 0.168, "dopants": {"Mg": {"effective_coordination_number": 4.29, "oxygen_bond_angstrom": 2.049, "share_of_its_oxygens_on_Si": 0.25, "share_of_its_oxygens_on_Hf": 0.38}, "Sn": {"effective_coordination_number": 4.58, "oxygen_bond_angstrom": 2.025, "share_of_its_oxygens_on_Si": 0.35, "share_of_its_oxygens_on_Hf": 0.57}}, "Si_O_Si_bridges": 41, "oxygens_on_one_Si": 14, "O_O_bonds": 0}, "structure_from_the_learned_potentials": {"cell_angstrom": [10.5, 10.5, 29.0], "elements": "O O O O O O Si O O O O O Si Si O O Si O O Si O O Si Si O O O Si O Si Si O O O O O Si O O O Si O O Si Si Si O Si Si Si Si Si O O Si Si O O O O O Si O O Si O O O O O O O Hf O Hf Hf O Hf Hf Hf O Hf O O O O O O O Hf Hf O Hf Hf O O O O Hf O O O Hf O O O O Hf O O O O O Hf O O O Hf Hf Hf O Hf O O O Hf Hf O O O O O O O O O O Hf Hf O O O Hf O Sn Sn Mg Sn O Sn Mg O Sn O O O O O O O O Sn O O O O", "tags": "1101110100001111010000111111010101100110101000101111100111111001100000012111212122221221212121112122112121121112211121111222212211221222212111221111111111111111111111", "positions_angstrom": [[9.613, 4.581, 13.4], [4.824, 9.629, 12.73], [5.738, 10.232, 6.28], [2.343, 6.442, 16.702], [3.493, 3.085, 12.163], [4.19, 0.813, 10.919], [6.43, 6.566, 7.508], [9.758, 6.216, 11.202], [1.25, 0.537, 7.393], [0.655, 1.933, 5.273], [3.642, 8.702, 6.718], [6.142, 5.999, 9.03], [4.493, 0.702, 12.544], [4.865, 6.462, 9.982], [10.036, 1.403, 9.075], [3.391, 7.602, 13.483], [0.728, 7.141, 7.909], [2.247, 1.836, 9.432], [9.621, 7.134, 5.363], [8.644, 1.46, 8.248], [10.139, 5.967, 7.667], [3.02, 0.403, 5.6], [4.658, 4.072, 11.66], [9.598, 3.052, 13.972], [0.22, 4.847, 16.947], [7.71, 1.394, 11.214], [5.81, 1.535, 12.948], [8.915, 5.098, 12.011], [0.461, 9.756, 5.168], [4.782, 8.039, 12.734], [0.999, 1.764, 8.43], [4.181, 5.1, 10.485], [2.16, 6.698, 7.257], [0.988, 7.079, 9.494], [5.991, 3.397, 10.977], [4.944, 6.432, 6.794], [1.363, 0.512, 5.777], [7.627, 2.53, 8.956], [10.211, 9.776, 10.766], [7.773, 0.113, 8.022], [3.261, 0.55, 9.612], [8.379, 9.39, 5.851], [7.488, 5.704, 12.408], [7.14, 9.61, 6.908], [4.124, 10.233, 6.658], [3.674, 7.267, 7.429], [8.66, 7.427, 15.767], [10.28, 2.947, 6.258], [0.863, 6.557, 11.041], [7.116, 0.833, 16.972], [1.213, 9.493, 11.186], [7.447, 2.852, 10.525], [8.621, 3.868, 10.994], [0.056, 8.493, 7.314], [9.87, 8.713, 5.861], [7.377, 1.234, 12.798], [0.369, 2.284, 13.323], [1.317, 7.961, 11.768], [5.057, 4.998, 12.961], [6.026, 7.432, 13.565], [8.181, 2.392, 13.562], [9.252, 5.818, 6.31], [8.962, 2.128, 6.796], [5.057, 7.45, 11.243], [6.347, 5.829, 13.54], [9.746, 4.379, 5.667], [3.961, 7.389, 9.024], [6.796, 8.162, 7.572], [7.65, 5.815, 6.716], [4.055, 0.388, 8.151], [0.745, 3.134, 7.573], [2.29, 9.79, 9.977], [5.275, 6.648, 22.302], [7.478, 2.372, 17.477], [3.722, 0.917, 16.326], [7.107, 5.557, 19.453], [5.274, 2.764, 23.776], [7.147, 9.034, 19.74], [3.524, 4.06, 23.406], [0.056, 7.861, 19.721], [1.775, 2.764, 23.778], [7.026, 9.311, 23.403], [0.025, 0.281, 22.017], [7.024, 2.81, 21.821], [6.685, 5.414, 15.033], [5.277, 8.016, 23.773], [5.274, 10.456, 23.828], [1.764, 6.698, 20.181], [3.523, 2.809, 21.821], [9.13, 3.735, 17.526], [3.525, 9.31, 23.403], [9.202, 9.438, 19.795], [7.022, 4.06, 23.405], [0.071, 0.587, 19.524], [5.178, 1.577, 20.187], [2.002, 1.472, 20.091], [3.525, 0.282, 22.014], [6.982, 0.191, 18.483], [8.773, 6.646, 22.303], [0.028, 8.06, 21.817], [5.289, 9.394, 20.256], [8.777, 1.421, 20.245], [0.025, 9.308, 23.404], [3.636, 2.728, 17.206], [3.526, 5.533, 22.016], [3.422, 8.182, 18.591], [5.766, 3.924, 19.357], [1.774, 6.646, 22.301], [8.392, 0.232, 16.125], [0.491, 10.33, 17.747], [5.317, 6.412, 20.249], [8.775, 8.015, 23.774], [8.774, 10.457, 23.832], [7.038, 2.331, 19.585], [10.444, 7.678, 17.833], [2.39, 4.312, 14.74], [0.026, 2.808, 21.823], [0.016, 0.972, 16.3], [8.749, 9.087, 14.62], [3.625, 2.578, 19.262], [7.776, 5.313, 17.524], [5.276, 1.397, 22.303], [3.526, 8.059, 21.819], [1.774, 5.206, 23.828], [5.274, 5.206, 23.83], [3.59, 6.196, 19.275], [1.774, 1.396, 22.305], [8.776, 2.765, 23.778], [7.006, 7.56, 18.481], [8.399, 3.929, 19.463], [8.771, 5.206, 23.832], [7.023, 5.532, 22.016], [10.295, 2.171, 18.06], [7.028, 8.061, 21.818], [1.774, 8.014, 23.772], [7.027, 0.284, 22.015], [1.776, 10.455, 23.831], [3.404, 9.778, 19.856], [0.024, 4.06, 23.407], [1.381, 9.452, 20.052], [3.618, 0.43, 18.242], [8.769, 6.688, 20.226], [8.777, 1.397, 22.306], [0.022, 5.532, 22.018], [8.448, 8.834, 11.297], [2.265, 2.624, 13.765], [2.304, 5.864, 13.542], [0.269, 6.686, 16.258], [0.978, 7.143, 14.469], [6.806, 6.753, 16.547], [2.404, 4.371, 16.8], [1.769, 10.229, 12.551], [3.845, 7.782, 16.655], [4.835, 6.156, 17.504], [2.947, 9.387, 15.708], [3.55, 1.077, 13.858], [2.829, 4.392, 18.947], [0.1, 9.815, 14.93], [9.611, 2.856, 15.587], [1.695, 5.436, 11.762], [9.257, 8.173, 13.038], [1.789, 8.945, 14.073], [7.744, 10.251, 13.247], [5.719, 0.818, 16.162], [5.656, 8.313, 16.042], [1.82, 1.579, 15.63]]}, "structure_after_r2SCAN": {"cell_angstrom": [10.5, 10.5, 29.0], "elements": "O O O O O O Si O O O O O Si Si O O Si O O Si O O Si Si O O O Si O Si Si O O O O O Si O O O Si O O Si Si Si O Si Si Si Si Si O O Si Si O O O O O Si O O Si O O O O O O O Hf O Hf Hf O Hf Hf Hf O Hf O O O O O O O Hf Hf O Hf Hf O O O O Hf O O O Hf O O O O Hf O O O O O Hf O O O Hf Hf Hf O Hf O O O Hf Hf O O O O O O O O O O Hf Hf O O O Hf O Sn Sn Mg Sn O Sn Mg O Sn O O O O O O O O Sn O O O O", "tags": "1101110100001111010000111111010101100110101000101111100111111001100000012111212122221221212121112122112121121112211121111222212211221222212111221111111111111111111111", "positions_angstrom": [[9.79, 4.559, 13.332], [5.052, 9.631, 12.672], [5.738, 10.232, 6.28], [2.762, 6.476, 16.522], [3.655, 3.084, 12.142], [4.297, 0.827, 10.887], [6.43, 6.566, 7.508], [9.841, 6.242, 11.168], [1.25, 0.537, 7.393], [0.655, 1.933, 5.273], [3.642, 8.702, 6.718], [6.142, 5.999, 9.03], [4.704, 0.698, 12.484], [4.902, 6.484, 9.969], [10.038, 1.386, 9.077], [3.57, 7.6, 13.376], [0.728, 7.141, 7.909], [2.255, 1.836, 9.438], [9.621, 7.134, 5.363], [8.644, 1.46, 8.248], [10.139, 5.967, 7.667], [3.02, 0.403, 5.6], [4.804, 4.097, 11.67], [9.836, 3.037, 13.91], [0.63, 4.833, 16.944], [7.901, 1.412, 11.165], [6.056, 1.478, 12.895], [9.047, 5.086, 11.971], [0.461, 9.756, 5.168], [4.972, 8.044, 12.671], [0.999, 1.764, 8.43], [4.257, 5.137, 10.546], [2.16, 6.698, 7.257], [1.006, 7.16, 9.486], [6.123, 3.418, 10.989], [4.944, 6.432, 6.794], [1.363, 0.512, 5.777], [7.641, 2.553, 8.931], [10.333, 9.975, 11.0], [7.773, 0.113, 8.022], [3.307, 0.58, 9.61], [8.379, 9.39, 5.851], [7.616, 5.663, 12.381], [7.14, 9.61, 6.908], [4.124, 10.233, 6.658], [3.674, 7.267, 7.429], [9.021, 7.412, 15.846], [10.28, 2.947, 6.258], [0.937, 6.596, 11.012], [7.47, 0.826, 16.897], [1.36, 9.543, 11.263], [7.563, 2.875, 10.498], [8.76, 3.871, 10.941], [0.056, 8.493, 7.314], [9.87, 8.713, 5.861], [7.624, 1.222, 12.748], [0.595, 2.263, 13.252], [1.344, 7.998, 11.774], [5.205, 4.999, 12.991], [6.181, 7.426, 13.535], [8.414, 2.345, 13.565], [9.252, 5.818, 6.31], [8.962, 2.128, 6.796], [5.244, 7.495, 11.175], [6.512, 5.825, 13.536], [9.746, 4.379, 5.667], [3.961, 7.389, 9.024], [6.796, 8.162, 7.572], [7.65, 5.815, 6.716], [4.055, 0.388, 8.151], [0.745, 3.134, 7.573], [2.35, 9.816, 10.0], [5.819, 6.554, 22.245], [7.87, 2.339, 17.42], [4.095, 0.933, 16.192], [7.705, 5.595, 19.484], [5.818, 2.67, 23.718], [7.708, 9.052, 19.71], [4.068, 3.966, 23.348], [0.629, 7.82, 19.669], [2.319, 2.67, 23.721], [7.57, 9.217, 23.346], [0.569, 0.187, 21.96], [7.568, 2.716, 21.764], [6.928, 5.434, 15.016], [5.821, 7.922, 23.716], [5.818, 10.362, 23.77], [2.284, 6.632, 20.116], [4.066, 2.715, 21.763], [9.538, 3.707, 17.443], [4.068, 9.216, 23.346], [9.727, 9.376, 19.748], [7.566, 3.966, 23.348], [0.598, 0.574, 19.467], [5.673, 1.368, 20.121], [2.546, 1.365, 20.022], [4.068, 0.188, 21.956], [7.435, 0.142, 18.398], [9.316, 6.552, 22.246], [0.572, 7.967, 21.76], [5.802, 9.436, 20.248], [9.26, 1.317, 20.174], [0.569, 9.214, 23.347], [4.03, 2.751, 17.036], [4.07, 5.439, 21.959], [3.951, 8.189, 18.579], [6.023, 3.639, 19.321], [2.318, 6.552, 22.244], [8.727, 0.221, 16.032], [0.949, 10.333, 17.675], [5.867, 6.287, 20.181], [9.319, 7.921, 23.717], [9.318, 10.363, 23.775], [7.55, 2.213, 19.541], [10.982, 7.73, 17.77], [2.597, 4.31, 14.671], [0.569, 2.714, 21.766], [0.364, 0.953, 16.257], [9.027, 9.038, 14.713], [4.189, 2.616, 19.089], [8.163, 5.267, 17.507], [5.82, 1.303, 22.245], [4.07, 7.965, 21.761], [2.318, 5.112, 23.771], [5.818, 5.112, 23.773], [4.102, 6.183, 19.259], [2.318, 1.302, 22.248], [9.32, 2.671, 23.721], [7.505, 7.544, 18.502], [8.776, 3.857, 19.414], [9.315, 5.112, 23.774], [7.567, 5.438, 21.958], [10.668, 2.14, 18.007], [7.572, 7.967, 21.76], [2.318, 7.92, 23.715], [7.571, 0.19, 21.958], [2.319, 10.362, 23.773], [3.876, 9.874, 19.774], [0.567, 3.966, 23.35], [1.907, 9.404, 19.96], [4.109, 0.452, 18.113], [9.336, 6.592, 20.148], [9.32, 1.304, 22.249], [0.566, 5.438, 21.96], [8.701, 8.931, 11.475], [2.481, 2.605, 13.736], [2.486, 5.854, 13.467], [0.663, 6.658, 16.237], [1.182, 7.146, 14.402], [7.146, 6.704, 16.564], [2.864, 4.418, 16.694], [2.037, 10.219, 12.594], [4.254, 7.813, 16.627], [5.239, 6.143, 17.444], [3.332, 9.388, 15.651], [3.833, 1.095, 13.836], [3.325, 4.395, 18.847], [0.381, 9.761, 14.899], [9.927, 2.866, 15.529], [1.795, 5.479, 11.704], [9.287, 7.995, 13.107], [2.099, 8.92, 14.092], [8.083, 10.225, 13.149], [6.097, 0.818, 16.068], [6.095, 8.331, 16.07], [2.124, 1.564, 15.568]]}, "run_times": ["melt and quench of 2 cells with the learned potential PET-MAD, 64 runs (166 atoms): 2,126 to 6,181 s each on 4 vCPUs (AMD EPYC, Intel Xeon).", "r²SCAN relaxation, 127 runs (166 atoms): 137 to 1,280 s each on 16 vCPUs (AMD EPYC, Intel Xeon).", "HSE06 single point, 4 runs (166 atoms): 487 to 764 s each on 16 vCPUs (AMD EPYC, Intel Xeon)."]}